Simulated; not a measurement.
{"formula": "Cr2Ni6Rh", "space_group": "Fmmm", "property": "magnetic moments under pressure", "method": {"name": "r²SCAN, from cells of slightly less and more volume with the shape and atoms relaxed, at 0 K", "program": "dft", "known_error": "In our tests of r²SCAN on three strongly magnetic metals, the net moment's fall with pressure was within 12% of the measured one in two of them, but three times too small in YFe₂, and in 29 crystals whose d ln m/d ln V was 1 or more, another meta-GGA found no magnetic order in half, and typically differed by a factor of two in the rest."}, "notes": ["The remaining notes are on the crystal's structure and ground state.", "r²SCAN puts the magnetic metals Cr, Fe and Co too low in energy beside many of their compounds, so one that has been made can seem unstable, most of all where that element is among its competing phases.", "r²SCAN can give a metal moments that are too large, or that the real one lacks, and can choose the wrong order."], "values": {"log_moment_slope_with_log_volume": 2.25, "hydrostatic_bulk_modulus_GPa": 185}, "structure": {"cell": {"a": 3.578, "b": 10.735, "c": 10.698}, "sites": [["Cr", "8h", 0, 0.3341, 0], ["Ni", "8i", 0, 0, 0.3272], ["Ni", "16m", 0, 0.1683, 0.1692], ["Rh", "4a", 0, 0, 0]], "relaxed_in": "r²SCAN", "starting_structure": "a calculated one from the Alexandria database"}, "ground_state": {"method": "r²SCAN", "program": "dft", "energy_above_hull_meV_per_atom": 57, "magnetic_order": "ferrimagnetic"}, "notes_on_the_results": {"notes": ["With 2% less and more volume (steps of 0.02 in ln V), and the shape and atoms relaxed, in the same magnetic order, the pressure changes by +3.89 and −3.51 GPa, which is a bulk modulus of 185 GPa. Each 1% of volume changes a by 0.34%, b by 0.34% and c by 0.32%.", "The integral of the spin density's size, which is 1.07 μB per atom, changes by −4.54% when squeezed and by +4.46% when stretched, so d ln m/d ln V is 2.25. The net moment changes by −0.163 and +0.162 μB per formula unit."]}, "run_times": {"this_property": ["r²SCAN relaxation in a fixed cell, 6 runs (18 atoms, 448 k-points, spin-polarised): from 62 s to 2.1 min (both of those: 3 steps) on 16 vCPUs (Intel Xeon), summing to 9.0 min."]}}